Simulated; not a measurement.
{"material": "amorphous Al₂O₃", "defect": "P in place of O", "method": "These results are calculated by density functional theory, in the hybrid HSE06 unless a key names another functional. The film is modelled by 6 periodic cells, with no surface, which were chosen from 8 for a low energy and a wide gap. First the learned potential PET-MAD-S 1.6 quenched them from the melt at about 60 K/ps, with springs to keep hot anions from pairing. r²SCAN then aged each by keeping whichever of over 100 local disturbances lowered it, and r²SCAN+rVV10 relaxed it to zero stress. Plain r²SCAN then relaxed its atoms once more. Each site is a random O atom of a cell. The film only relaxes about the defect, and isn't melted or annealed with it, so an impurity that was there during growth may be bonded otherwise. Our plane-wave PAW DFT code relaxed each charge at fixed volume and spin, first in r²SCAN (500 eV) from distorted starts and from the neighbouring charges' structures, and then in HSE06 (450 eV) from the best of those, at the k-point (¼, ¼, ¼), with Γ too for the band edges. Spin–orbit coupling and zero-point motion are left out. Charged cells have Kumagai and Oba's correction, and vertical levels that of Gake et al., both in our own code, with the film's dielectric constants from perturbation theory in r²SCAN, at Γ in one to three of its cells.", "known_error": "In our tests, mostly on vacancies, H and main-group guests in oxides and nitrides, a site's thermodynamic level in HSE06 moved by 0.05 eV in VASP at the same structures (root mean square), by 0.2 in a cell four times as large, and by 0.2 with 60% more starts, which moved a mean of six sites by 0.1. Most hardly moved, and a few by 1 eV or more. Those starts moved HSE06's vertical levels by 0.4 eV, and formation energies in both HSE06 and r²SCAN by 0.2, apart from two sites in Si₃N₄. Where we compared them, HSE06's gaps of such cells lay from about 1.5 eV under measured ones (SiO₂ and AlN) to about 1 over (Nb₂O₅), so whether a level near an edge is in a real film's gap isn't settled.", "check_against_measurements": "In HSE06, eleven vertical levels in amorphous oxides were 0.9 eV from measured absorption, photoemission and detrapping energies (root mean square), which misses our bar of 0.6, though an absorption also has the attraction that these leave out. The error in a change was 1.2 eV, against 2.1 for predicting none. HSE06's thermodynamic levels in two silicate glasses failed against redox potentials in melts: under 80% of pairs were in order, and changes were worse than predicting none. A melt compensates each charge and these cells don't, and the errors follow the defect's charge, by about 1 eV for each unit.", "definitions": "A level is the Fermi level at which two relaxed charges are equal in energy, whatever barrier lies between them. A vertical level keeps the atoms of its first charge, and has no attraction between electron and hole. Each method's edges are its own highest filled and lowest empty levels of the same cell with nothing added. They can be tail states, and they and the film's own traps can lie on the miscoordinated atoms that a fast quench leaves. U is the level at which a charge gains an electron less that at which it loses one. It is given only at sites where every carrier is on or beside the defect, so its mean needn't be the difference of the mean levels. A carrier counts as spread if under about half of it lies in a sphere of 15 atoms' volume. So small a cell can't hold a shallow, hydrogen-like state. A state with no unpaired electron is spin-restricted. Each method has its own state of each charge, which is the lowest that it found, except that one with a spread carrier has to be 0.7 eV lower to count, and one with a carrier trapped elsewhere 0.5 eV. Charges that weren't tried can be lower, as the film itself can trap further carriers. A bond is any contact within 0.45 Å of the covalent radii's sum that no third atom bridges at over 80°. Formation energies have the Fermi level at the method's own valence edge, and exchange atoms with black P and O₂ molecules. They leave out what the glass itself gained, where undoing the defect shows a gain. An atom's spin or share is that in its Voronoi cell.", "charges_tried": ["+1", "0", "−1"], "site": "2 of 6", "place_angstrom": [1.21, 7.22, 7.77], "bonds_of_the_O_that_was_there_in_r2scan": "Al at 1.78, Al at 1.80, Al at 1.89 Å", "the_host_cells_atoms_by_number_of_bonds_in_r2scan": {"Al": {"4": 15, "5": 23, "6": 6}, "O": {"3": 53, "4": 13}}, "structure_before_relaxing_made_from_the_r2scan_host": {"lattice_angstrom": [[10.613, 0.201, -0.081], [0.205, 10.437, 0.081], [-0.082, 0.079, 10.507]], "positions_angstrom": {"Al1": [0.09, 1.56, 0.84], "Al2": [10.36, 4.73, 2.03], "Al3": [6.08, 9.12, 5.41], "Al4": [9.08, 7.19, 0.72], "Al5": [10.92, 10.19, 6.19], "Al6": [1.1, 4.56, 4.69], "Al7": [6.62, 8.23, 0.24], "Al8": [9.06, 8.56, 5.36], "Al9": [1.17, 6.33, 0.69], "Al10": [4.14, 3.89, 6.07], "Al11": [7.08, 5.2, 1.77], "Al12": [8.58, 2.74, 2.85], "Al13": [2.58, 0.48, 10.49], "Al14": [9.51, 4.34, 10.03], "Al15": [2.22, 7.5, 3.26], "Al16": [2.23, 0.08, 2.8], "Al17": [2.49, 2.92, 2.47], "Al18": [5.13, 1.25, 6.06], "Al19": [7.21, 7.86, 8.08], "Al20": [0.53, 5.56, 7.91], "Al21": [8.42, 10.6, 7.16], "Al22": [1.73, 3.21, 9.79], "Al23": [7.7, 0.56, 4.2], "Al24": [4.94, 3.39, 0.65], "Al25": [4.23, 6.46, 1.15], "Al26": [4.42, 6.78, 4.52], "Al27": [8.57, 10.39, 1.24], "Al28": [3.4, 0.84, 7.99], "Al29": [3.11, 9.39, 5.75], "Al30": [7.22, 7.48, 3.51], "Al31": [3.38, 5.25, 9.05], "Al32": [4.31, 8.61, 8.99], "Al33": [5.32, 0.55, 1.58], "Al34": [9.28, 2.84, 5.79], "Al35": [1.35, 7.0, 5.89], "Al36": [0.6, 8.96, 0.97], "Al37": [8.89, 1.88, 8.99], "Al38": [0.77, 8.59, 8.83], "Al39": [8.07, 4.79, 7.88], "Al40": [5.87, 0.5, 9.29], "Al41": [1.98, 2.05, 5.36], "Al42": [5.67, 2.74, 3.42], "Al43": [5.21, 6.2, 7.2], "Al44": [8.29, 5.3, 4.63], "O45": [8.32, 8.74, 7.01], "O46": [2.55, 9.13, 3.89], "O47": [5.61, 7.96, 4.1], "O48": [4.9, 7.86, 0.37], "O49": [7.68, 9.16, 4.2], "O50": [2.32, 1.61, 3.64], "O51": [1.3, 4.11, 2.92], "O52": [4.42, 4.56, 7.69], "O53": [2.65, 3.84, 5.13], "O54": [8.09, 3.51, 9.12], "O55": [4.93, 5.49, 5.53], "O56": [3.56, 0.18, 1.6], "O57": [6.92, 5.65, 3.52], "O58": [7.93, 7.68, 9.81], "O59": [6.89, 6.04, 7.9], "O60": [4.64, 10.19, 5.4], "O61": [0.76, 0.08, 1.77], "O62": [8.58, 7.0, 4.72], "O63": [9.1, 1.82, 7.19], "O64": [3.36, 1.94, 6.51], "O65": [9.35, 4.43, 3.54], "O66": [6.83, 9.94, 0.89], "O67": [7.57, 0.63, 8.7], "O68": [8.4, 4.39, 6.17], "O69": [5.33, 2.82, 5.15], "O70": [6.1, 9.01, 8.99], "O71": [10.71, 7.76, 10.08], "O72": [4.14, 6.87, 8.51], "O73": [3.13, 7.54, 5.64], "O74": [3.75, 6.57, 2.88], "O75": [10.49, 2.8, 9.6], "O76": [10.85, 8.54, 5.49], "O77": [1.85, 2.16, 0.93], "O78": [9.48, 8.92, 1.32], "O79": [8.15, 2.31, 4.53], "O80": [1.4, 6.33, 4.22], "O81": [1.78, 4.55, 8.55], "O82": [2.77, 6.14, 10.64], "O83": [0.5, 5.4, 6.19], "O84": [0.35, 2.83, 5.37], "O85": [1.73, 7.82, 1.67], "O86": [5.88, 7.9, 6.69], "O87": [1.59, 0.27, 5.76], "O88": [7.36, 7.29, 1.71], "O89": [10.36, 6.49, 1.81], "O90": [0.6, 4.6, 0.35], "O91": [8.48, 0.91, 2.59], "O92": [5.16, 1.19, 7.84], "O93": [9.6, 5.42, 8.55], "O94": [9.32, 0.88, 0.03], "O95": [9.36, 10.47, 5.44], "O96": [4.26, 3.12, 2.33], "O97": [6.96, 3.41, 2.33], "O98": [9.81, 3.02, 1.61], "O99": [6.74, 0.37, 5.86], "O100": [2.28, 1.61, 9.1], "O101": [5.49, 5.13, 0.93], "O102": [5.94, 1.0, 3.18], "O103": [5.6, 1.76, 0.26], "O104": [8.56, 5.19, 0.74], "O105": [3.3, 9.5, 7.62], "O106": [3.5, 3.78, 10.14], "O107": [4.25, 10.33, 9.73], "O108": [1.6, 9.6, 10.1], "O109": [10.49, 9.99, 7.86], "P110": [1.21, 7.22, 7.77]}}, "gap_in_hse06_ev": 5.55, "gap_in_r2scan_ev": 4.45, "levels": [{"charges": "+1/0", "above_valence_edge_in_hse06_ev": 3.1, "below_conduction_edge_in_hse06_ev": 2.45, "above_valence_edge_in_r2scan_ev": 2.09}, {"charges": "0/−1", "above_valence_edge_in_hse06_ev": 2.98, "below_conduction_edge_in_hse06_ev": 2.58, "above_valence_edge_in_r2scan_ev": 2.2}, {"charges": "+1/−1", "above_valence_edge_in_hse06_ev": 3.04, "below_conduction_edge_in_hse06_ev": 2.51, "above_valence_edge_in_r2scan_ev": 2.15}], "vertical_levels": [{"from_charge": "+1", "to_charge": "0", "above_valence_edge_in_hse06_ev": 5.19, "below_conduction_edge_in_hse06_ev": 0.36}, {"from_charge": "0", "to_charge": "+1", "above_valence_edge_in_hse06_ev": 0.64, "below_conduction_edge_in_hse06_ev": 4.91}, {"from_charge": "0", "to_charge": "−1", "above_valence_edge_in_hse06_ev": 4.31, "below_conduction_edge_in_hse06_ev": 1.24}, {"from_charge": "−1", "to_charge": "0", "above_valence_edge_in_hse06_ev": 1.64, "below_conduction_edge_in_hse06_ev": 3.92}], "u_by_charge_in_hse06_ev": {"0": -0.13}, "states_in_hse06": [{"charge": "+1", "unpaired_electrons": 0, "carriers": "on or beside the defect", "lowest_of_the_charges_tried_at_fermi_levels": "below 3.04 eV", "formation_energy_in_r2scan_ev": 5.28, "correction_included_in_hse06_ev": 0.37, "bonds_of_the_added_P": "O at 1.73, Al at 2.32, Al at 2.34, Al at 2.42 Å", "new_bonds_between_anions": ["O72–P110 at 1.73 Å"], "unpaired_electrons_tried_in_either_method": [0, 2], "starts": {"HSE06": 1, "r²SCAN": 11}, "largest_force_ev_per_angstrom": 0.017, "relaxed_positions_of_atoms_that_moved_over_0.15_angstrom": {"Al20": [0.59, 5.32, 7.84], "Al22": [1.63, 3.07, 9.82], "Al26": [4.55, 6.7, 4.41], "Al31": [3.24, 5.03, 9.08], "Al35": [1.44, 6.97, 5.71], "Al36": [0.54, 8.97, 1.19], "Al38": [0.7, 8.86, 9.07], "O48": [4.91, 7.76, 0.16], "O52": [4.34, 4.7, 7.7], "O61": [0.62, 0.08, 2.01], "O72": [3.67, 7.07, 8.32], "O73": [3.25, 7.52, 5.41], "O74": [3.86, 6.57, 2.78], "O78": [9.42, 8.9, 1.45], "O81": [1.76, 4.22, 8.45], "O105": [3.46, 9.59, 7.56], "O108": [1.44, 9.83, 10.33], "P110": [1.99, 7.29, 7.96]}}, {"charge": "0", "unpaired_electrons": 1, "carriers": "on or beside the defect", "formation_energy_in_r2scan_ev": 7.37, "bonds_of_the_added_P": "Al at 2.25, Al at 2.31, Al at 2.31 Å", "atoms_with_most_spin": [{"atom": "P110", "spin": 0.62}, {"atom": "O72", "spin": 0.15, "from_the_added_atom_angstrom": 2.5, "bonds": "Al at 1.83, Al at 1.83, Al at 1.94 Å"}], "unpaired_electrons_tried_in_either_method": [1], "starts": {"HSE06": 1, "r²SCAN": 12}, "largest_force_ev_per_angstrom": 0.039, "relaxed_positions_of_atoms_that_moved_over_0.15_angstrom": {"Al20": [0.55, 5.34, 7.85], "Al35": [1.38, 6.97, 5.73], "Al36": [0.52, 9.01, 1.23], "Al38": [0.56, 8.95, 9.11], "O61": [0.62, 0.12, 2.04], "O71": [10.6, 7.95, 10.23], "O73": [3.2, 7.51, 5.44], "O78": [9.4, 8.93, 1.52], "O81": [1.8, 4.32, 8.45], "O105": [3.47, 9.52, 7.57], "O108": [1.37, 9.91, 10.35], "O109": [10.35, 10.14, 7.88], "P110": [1.69, 7.35, 7.99]}}, {"charge": "−1", "unpaired_electrons": 0, "lowest_of_the_charges_tried_at_fermi_levels": "above 3.04 eV", "formation_energy_in_r2scan_ev": 9.57, "correction_included_in_hse06_ev": 0.09, "bonds_of_the_added_P": "Al at 2.21, Al at 2.26, Al at 2.29, Al at 2.67 Å", "unpaired_electrons_tried_in_either_method": [0], "starts": {"HSE06": 1, "r²SCAN": 8}, "largest_force_ev_per_angstrom": 0.034, "relaxed_positions_of_atoms_that_moved_over_0.15_angstrom": {"Al26": [4.55, 6.73, 4.46], "Al31": [3.26, 5.31, 8.99], "Al36": [0.52, 9.01, 1.21], "Al38": [0.57, 8.83, 9.06], "O61": [0.62, 0.13, 2.0], "O71": [10.59, 7.92, 10.27], "O72": [4.45, 6.81, 8.65], "O73": [3.22, 7.53, 5.4], "O78": [9.39, 8.95, 1.51], "O81": [1.75, 4.33, 8.45], "O105": [3.52, 9.53, 7.53], "O108": [1.36, 9.87, 10.31], "O109": [10.35, 10.11, 7.89], "P110": [1.78, 7.3, 8.02]}}]}